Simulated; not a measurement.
{"formula": "CsRbSb2Se4", "space_group": "C2", "property": "spin–orbit splittings at the band edges", "method": {"name": "r²SCAN with spin–orbit coupling", "program": "dft", "known_error": "In our tests on 11 semiconductors with no atom heavier than tellurium, r²SCAN's split-off energies were typically 5% under the measured ones (in Carrier and Wei, arXiv:cond-mat/0403409), while its gaps are usually too narrow, and its spin splittings have had only one test against measurement (Sakano et al., arXiv:1205.3005)."}, "notes": ["The bands, and so the gap, were made self-consistent with spin–orbit coupling, with no atom moved.", "Coordinates of k are in the reciprocal axes of the conventional cell.", "The remaining notes are on the crystal's structure and ground state.", "The gap in r²SCAN+rVV10 is typically 20 to 30% too narrow, by our tests."], "structure": {"cell": {"a": 9.409, "b": 10.281, "c": 7.181, "beta": 119.63}, "sites": [["Cs", "2a", 0, 0, 0], ["Rb", "2b", 0, 0.3079, 0.5], ["Sb", "2a", 0, 0.5711, 0], ["Sb", "2b", 0, 0.7372, 0.5], ["Se", "4c", 0.2002, 0.5855, 0.4597], ["Se", "4c", 0.2017, 0.7224, 0.9622]], "relaxed_in": "r²SCAN+rVV10", "starting_structure": "a calculated one from the Open Quantum Materials Database"}, "values": {"r²SCAN_gap_without_the_coupling_eV": 1.72, "r²SCAN_gap_with_the_coupling_eV": 1.68, "valence_top_at": "zone-boundary point k = (0, 1, 0)", "conduction_bottom_at": "near k = (0.08, 1, −0.25)", "valence_spin_splitting_meV": 0, "valence_spin_splitting_coefficient_α_eV_Å": "under 0.05", "conduction_spin_splitting_meV": 9}, "ground_state": {"method": "r²SCAN+rVV10", "program": "dft", "energy_above_hull_meV_per_atom": 35, "magnetic_order": "none"}, "notes_on_the_results": {"notes": ["Without the coupling, neither edge is a threefold level that lies clear of the other bands, so no split-off energy is given.", "Spins at the valence edge: the band's two branches lie within 1 meV of each other. Near the zone-boundary point k = (0, 1, 0) they have no splitting that is linear in k, or one with a coefficient under 0.05 eV Å. The fit gives about 0.023, which is too small to be resolved here.", "Spins at the conduction edge: the band's two branches lie 8.7 meV apart. The edge is a valley away from the k-points at which time reversal makes them meet, so it has no linear coefficient. Of such points the band comes nearest to the edge at the zone-boundary point k = (0, 1, 0), 49 meV higher, near which its branches part by 2αk, with α of 0.13 eV Å roughly along [0 0 1] and next to nothing across it."]}, "run_times": {"this_property": ["r²SCAN single point, 2 runs (8 atoms): 25 s (36 k-points) and 40 s (144 k-points) on 4 vCPUs (Intel Xeon).", "r²SCAN single point with band energies (8 atoms, 36 k-points, bands at 89 k-points): 8 s on 16 vCPUs (AMD EPYC).", "r²SCAN single point with band energies, 3 runs (8 atoms, 36 k-points): from 24 s (bands at 20 k-points) to 29 s (bands at 35 k-points) on 4 vCPUs (Intel Xeon), summing to 81 s.", "r²SCAN+SOC single point with band energies (8 atoms, 36 k-points, with a search for the band edges over many further k-points): 37 s on 16 vCPUs (AMD EPYC).", "Together these used 22 vCPU-minutes."]}}